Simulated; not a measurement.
{"formula": "Ga2TeS2", "space_group": "Cc", "property": "point defect", "of": {"defect": "N on S's site", "site": ["S", "4a", 0.0313, 0.4126, 0.1149]}, "method": {"name": "r²SCAN+rVV10 supercell at one k-point, searched from several starting structures in PBEsol, corrected for its size, and set against HSE06's band edges", "program": "VASP 6.6.1, with our DFT code for the band edges and the permittivity, and pydefect 0.10.1 for the correction", "known_error": "Twenty-four acceptors' levels were 0.26 eV from measured ones on average, and mostly too deep, and localised holes were up to 0.8 eV too deep; formation energies were 0.5 eV off for Schottky and Frenkel pairs, nearly all in halides, and a like calculation of neutral oxygen vacancies was 0.8 eV off."}, "notes": ["N₂ is taken as no richer than at 1000 K and 1 bar, and all else is at 0 K.", "The remaining notes are on the crystal's structure and ground state.", "The gap in r²SCAN+rVV10 is typically 20 to 30% too narrow, by our tests.", "With spin–orbit coupling a gap in r²SCAN+rVV10 is usually too narrow, so it needn't be nearer the real one than the gap without."], "caution": "Some of these results are doubtful; see the notes after them.", "structure": {"cell": {"a": 11.956, "b": 6.483, "c": 7.385, "beta": 119.77}, "sites": [["Ga", "4a", 0, 0.0707, 0], ["Ga", "4a", 0.1481, 0.4065, 0.4809], ["Te", "4a", 0.3529, 0.3598, 0.0979], ["S", "4a", 0.0313, 0.4126, 0.1149], ["S", "4a", 0.1877, 0.0886, 0.6061]], "relaxed_in": "r²SCAN+rVV10", "starting_structure": "a calculated one from the Open Quantum Materials Database"}, "values": {"host_band_gap_eV": 2.53, "stable_charges": [0, -1], "further_charges_may_be_stable": true, "transition_levels": [{"charges": "0/-1", "above_valence_band_eV": 0.25, "below_conduction_band_eV": 2.27}], "formation_energy_with_fermi_level_at_valence_band_top_eV": {"0": 2.72, "-1": 2.98}, "formation_energy_with_fermi_level_in_mid_gap_eV": 1.71, "growth_for_these_energies": {"favours_the_defect": "most", "chemical_potentials_from_elements_at_0_K_eV": {"N": -1.03, "S": -0.92}, "in_equilibrium_with": ["the phases into which the crystal would decompose, in its place", "N₂ gas at 1000 K and 1 bar", "solid Ga₂S₃ from the Materials Project", "solid Ga₂Te₃ from the Materials Project", "solid Ga₇Te₁₀ from the Materials Project"]}, "unpaired_electrons": {"0": 1, "-1": 0}}, "ground_state": {"method": "r²SCAN+rVV10", "program": "our DFT code", "energy_above_hull_meV_per_atom": 58, "magnetic_order": "none"}, "notes_on_the_results": {"notes": ["Charges from +1 to −1 were calculated, in a supercell of 50 atoms whose images lie 10.5 Å apart. There, at one mean-value k-point, away from Γ, VASP relaxed ten defect structures with PBEsol, and then, with r²SCAN+rVV10, the best at each charge that the defect held. A relaxation stops, often at its first step in the second functional, once it is predicted to gain under 4 meV more in the first or 8 meV in the second, and that gain is counted. One that runs out of steps may have up to 50 meV left. The size correction (after Kumagai and Oba) uses a static permittivity of 9.4 to 14.1 by axis. Of two sites it is on the one that is lowest at a charge of −1, by 0.99 eV in PBEsol. Its other charges were started only there, and on another site its levels may differ.", "Aligned by the mean electrostatic potential, HSE06's valence-band top lies 0.32 eV below r²SCAN+rVV10's, and its conduction-band bottom 0.24 eV above r²SCAN+rVV10's, whose gap is 1.97 eV with the supercell's settings. These values leave out spin–orbit coupling, which narrows the ground state's gap by 0.11 eV. Unless it is said below, a deep level stays put while those edges move, so its depth changes by that edge's shift.", "At the level (0/−1) the hole is localised on a single Te (one with 3 Ga neighbours). Its energy is taken from the orbital that it empties, in the distorted cell with that orbital filled, since r²SCAN would spread it out, and moves with the valence-band top from r²SCAN to HSE06. In our tests holes that spread this far over their neighbours came out 0.2 to 0.3 eV too deep in a cell of the usual size. So this acceptor may really be shallow. It isn't known whether the defect can turn positive, since no starting structure put a second hole into the first one's distortion.", "At a charge of −1, it has 3 Ga at 1.91 Å, where S had 3 Ga at 2.34 to 2.38 Å, and lies 0.4 Å off the site. At a charge of 0 the defect has the localised hole. 48% of its orbital is on one Te, with 19% in all on two S and 6% on another Te nearby. The first Te's 3 bonds to Ga, of 2.59 to 2.70 Å, lengthen by between 0.03 and 0.33 Å.", "These energies put the crystal 40 meV per atom above its competing phases of other formulas, so it is taken as level with them, which narrows the chemical potentials' range or fixes them.", "The following capture's numbers are only for information, and aren't settled, since the carrier is loosely trapped, and in GaN such a one's emission came out 0.8 eV too low. At a charge of 0 the defect can capture an electron from the conduction-band bottom, which frees 2.28 eV. The atoms then move, by 4.8 amu^½ Å in mass-weighted distance, and give 0.45 eV to phonons, so the emission peaks at 1.83 eV. Of that relaxation, 0.08 eV is the correction for the cell's size, mostly for the ions' polarisation beyond it. The motion and its forces are only those within the cell. By the forces that set off that motion, the phonons' mean energy is 19 meV, and so the Huang–Rhys factor is 23. That makes the band 0.22 eV wide at half its height in the cold, and 0.37 eV at 300 K. The two states' parabolas cross 1.9 eV up, which is the classical barrier to capture without light. Any error in HSE06's gap passes into these energies.", "Only the nearest neighbours are listed, so longer bonds may be left out. HSE06 often makes so wide a gap too narrow, by a few tenths of an eV or, in the widest, by over 2 eV, so levels may lie further from one edge or both than is given, and one just inside the true gap may be missed. The edges' error also passes into the formation energies of charged states, and of those with a shallow or localised carrier.", "The remaining notes are on the crystal's structure and ground state.", "The crystal lies 58 meV per atom above another structure of this formula, one from the Materials Project in space group I4_1md."]}, "run_times": {"this_property": ["Our DFT code, r²SCAN single point, 2 runs (10 atoms): 8 s (36 k-points) and 23 s (180 k-points) on 4 vCPUs (AMD EPYC).", "Our DFT code, r²SCAN single point with band energies (10 atoms, 36 k-points, bands at 90 k-points): 10 s on 16 vCPUs (AMD EPYC).", "Our DFT code, r²SCAN single point with band energies, 3 runs (10 atoms): from 8 s (36 k-points, bands at 5 k-points) to 23 s (100 k-points, bands at 4 k-points) on 4 vCPUs, summing to 42 s.", "Our DFT code, HSE06 single point with band energies (10 atoms, 36 k-points, bands at 1 k-point): 84 s on 16 vCPUs (Intel Xeon).", "Our DFT code, r²SCAN DFPT Γ-point phonons, permittivity and Born charges with their ground state (10 atoms, 60 k-points, further k-points of its own for the field's response): 44 s on 16 vCPUs (AMD EPYC).", "pydefect, finite-size charge corrections, 16 runs: 2 to 4 s each on 4 vCPUs, summing to 39 s.", "Its runs, timed or not, include those on the perfect crystal, and any on an element, but not those behind its hull of competing phases."]}}